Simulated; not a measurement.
{"formula": "Mn3TeO6", "space_group": "R-3", "property": "relaxed structure and formation energy", "method": {"name": "r²SCAN+U (U = 1.7 eV on Mn)", "program": "dft", "known_error": "On oxides and halides with a U in our tests, it missed measured formation enthalpies by 0.03 eV per atom and volumes by 1% on average. Its competing phases and elements may have used one too. Put on one zero, their energies agreed within 0.13 meV per atom in nine of ten, but about one magnetic run in fifty ended in another state."}, "notes": ["A learned potential took the relaxation's first steps, and DFT finished it. No distortion of lower symmetry was looked for, except any that an order of spins or orbitals brings, so the crystal may be unstable against one.", "The values with spin–orbit coupling rest on a further run, with no atom moved and the spins started along c. All the others leave it out.", "The hull is built from a list of measured and predicted phases of these elements, in the same method. Most of those were relaxed by a learned potential and then loosely by DFT, which in a few left the potential's cell as it was.", "The energies of the metals with a U, and of O₂, F₂ and Cl₂, each have a shift that is fitted to measured formation enthalpies.", "A label such as Te1 counts that element's sites, in the structure's order.", "The formation energy is relative to Mn's fitted energy, trigonal Te and O₂'s fitted energy.", "Its gap is called direct or indirect in the zone of the magnetic cell, which is twice as large as the crystal's primitive cell and folds its bands.", "In our tests on oxides of divalent Mn or Ni, the gap in r²SCAN with a U was mostly too narrow, by up to 1.8 eV.", "r²SCAN+U can choose the wrong magnetic order, or give one to a crystal that really has none."], "structure": {"cell": {"a": 8.885, "c": 10.714}, "sites": [["Mn", "18f", 0.0382, 0.264, 0.2134], ["Te", "3a", 0, 0, 0], ["Te", "3b", 0, 0, 0.5], ["O", "18f", 0.0265, 0.1831, 0.889], ["O", "18f", 0.0318, 0.1974, 0.403]], "relaxed_in": "r²SCAN+U (U = 1.7 eV on Mn)", "before_relaxation": {"source": "a measured one from the Crystallography Open Database", "space_group": "R-3", "cell": {"a": 8.867, "c": 10.673}, "sites": [["Mn", "18f", 0.0384, 0.2642, 0.213], ["Te", "3a", 0, 0, 0], ["Te", "3b", 0, 0, 0.5], ["O", "18f", 0.0266, 0.1828, 0.8895], ["O", "18f", 0.0307, 0.1962, 0.4028]]}}, "values": {"formation_energy_eV_per_atom": -1.797, "energy_above_hull_meV_per_atom": 9, "band_gap_eV": 1.55, "gap_is_direct": true, "least_direct_gap_eV": 1.55, "density_g_per_cm3": 5.28, "volume_Å3_per_atom": 12.21, "magnetic_order": "antiferromagnetic", "kind_of_order_is_decided_in_this_method": true, "net_moment_μB_per_formula_unit": 0.0, "formation_energy_with_spin_orbit_eV_per_atom": -1.789, "band_gap_with_spin_orbit_eV": 1.55, "dimensions_of_bonding": 3, "is_polar": false, "nearest_neighbours_Å": {"Te–O": 1.93, "Mn–O": 2.11}, "neighbours": {"Mn": "6 O at 2.11 to 2.39 Å", "Te1": "6 O at 1.93 Å [TeO₆ octahedron, angles 86 to 94°]", "Te2": "6 O at 1.93 Å [TeO₆ octahedron, angles 86 to 94°]", "O1": "1 Te at 1.93 Å and 3 Mn (1 at 2.13 and 2 at 2.24 Å)", "O2": "1 Te at 1.93 Å and 3 Mn (1 at 2.11, 1 at 2.20 and 1 at 2.39 Å)"}, "shortest_distances_of_other_pairs_Å": {"Mn–Mn": 3.24}, "lowest_mixture_of_other_formulas": [{"formula": "Mn2Te3O8", "space_group": "C2/c", "share_of_atoms": 0.433, "formation_energy_eV_per_atom": -1.505, "structure_is_from": "the Materials Project"}, {"formula": "Mn2O3", "space_group": "Pbca", "share_of_atoms": 0.333, "formation_energy_eV_per_atom": -2.018, "structure_is_from": "the Materials Project"}, {"formula": "Mn3O4", "space_group": "I4_1/amd", "share_of_atoms": 0.233, "formation_energy_eV_per_atom": -2.061}], "energy_above_that_mixture_meV_per_atom": 9}, "measured": ["Measured at an unlisted temperature: a = 8.867 Å and c = 10.673 Å (Weil, Acta Crystallographica E, 2006; COD 2211528). The relaxed volume is 0.8% larger. In the measured cell, the relaxed fractional coordinates put every atom within 0.01 Å of its measured place.", "The measured optical gap is 2.6 eV, from a plot for an indirect gap, at room temperature, by diffuse reflectance, on a powder, taken here to be of the form with space group R-3 (Arévalo-López et al., Chemical Communications, 2019).", "The measured magnetic order is antiferromagnetic, incommensurate, with k = (0, 0, 0.430), at 5 K, by neutron diffraction, on a powder (Ivanov et al., arXiv:1104.5560, 2011).", "The measured Néel temperature is about 23 K, by magnetic susceptibility, on a single crystal and a polycrystal (Ivanov et al., Materials Research Bulletin, 2011).", "The measured Weiss temperature is −120 K (quoted by Ivanov et al., arXiv:1304.0474, 2013).", "A real order can be non-collinear, or repeat over a longer distance than any of the few arrangements that are calculated.", "Measured: density 5.31 g/cm³ (Mg3TeO6 type, X-ray density).", "Measured: volume 12.11 Å³/atom (293 K, diffraction)."], "notes_on_the_results": {"notes": ["Through its 6 O, Mn shares edges with 4 Mn and 2 Te, and corners with 4 Mn (Mn–O–Mn 117 to 118°) and 2 Te. Through its 6 O, each Te shares edges with 6 Mn, and corners with 6 Mn.", "Another structure of this formula, one from the Materials Project in space group R3, lies 22 meV per atom above the crystal.", "The relaxed crystal is itself among the listed phases, one from the Materials Project, and the Materials Project or the COD lists a sample in its space group.", "Occupations of the d shells' natural orbitals, out of 1 for each spin, with U = 1.7 eV on Mn: Mn, majority 1.00 × 3, 0.99 × 2 and minority 0.08 × 2, 0.03 × 3."]}, "run_times": {"relaxation_and_ground_state": ["r²SCAN+U single point, 6 runs (20 atoms, spin-polarised): from 9 s (54 k-points, light settings) to 39 s (6×6×6 k-mesh) on 4 vCPUs, summing to 2.1 min.", "r²SCAN+U single point, 15 runs (spin-polarised): from 8 s (20 atoms, 54 k-points, light settings) to 36 s (40 atoms, 108 k-points) on 16 vCPUs, summing to 4.0 min.", "r²SCAN+U relaxation (20 atoms, 81 k-points, spin-polarised, 5 steps): 14 s on 16 vCPUs (Intel Xeon).", "r²SCAN+U single point with band energies (40 atoms, 108 k-points, bands at 68 k-points, spin-polarised): 5 s on one H100 GPU.", "r²SCAN+U single point with band energies (40 atoms, 108 k-points, bands at 9 k-points, spin-polarised): 52 s on 16 vCPUs (AMD EPYC).", "r²SCAN+U single point with band energies (40 atoms, 16 k-points, bands at 10 k-points, spin-polarised): 67 s on 4 vCPUs (Intel Xeon Platinum 8375C).", "r²SCAN+U+SOC single point with band energies (40 atoms, 16 k-points, bands at 10 k-points): 25 s on one H100 GPU.", "Together these used 95 vCPU-minutes and 30 s of an H100."]}}